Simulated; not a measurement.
{"formula": "NiOF3", "space_group": "P-1", "property": "relaxed structure and formation energy", "method": {"name": "r²SCAN+U+rVV10 (U = 2.4 eV on Ni)", "program": "dft", "known_error": "On oxides and halides with a U in our tests, it missed measured formation enthalpies by 0.03 eV per atom and volumes by 2% on average; but in 131 F-rich crystals, r²SCAN+rVV10, mostly without a U, made every volume smaller than the measured one, by 6% on average. Its competing phases and elements may have used any of our builds. Put on one zero, their energies agreed within 0.13 meV per atom in nine of ten, but about one magnetic run in fifty ended in another state."}, "notes": ["The hull is built from a list of measured and predicted phases of these elements, in the same method. Most of those were relaxed by a learned potential and then loosely by DFT, which in a few left the potential's cell as it was.", "The energies of the metals with a U, and of O₂, F₂ and Cl₂, each have a shift that is fitted to measured formation enthalpies.", "In our tests on fluorides of Cr and Co, the method favoured the metal's higher valence by about 0.2 eV per metal atom, which bears on the energy above the hull.", "A label such as Ni1 counts that element's sites, in the structure's order.", "The formation energy is relative to Ni's fitted energy, O₂'s fitted energy and F₂'s fitted energy.", "Our list of phases has no other structure of this formula, so none was compared.", "Its gap is called direct or indirect in the zone of the magnetic cell, which is twice as large as the crystal's primitive cell and folds its bands.", "In our tests on five chlorides and bromides, the gap in r²SCAN with a U was up to 1.5 eV too narrow. We have tested no fluoride, whose gap may be several eV too narrow.", "r²SCAN+U+rVV10 can choose the wrong magnetic order, or give one to a crystal that really has none.", "With a U, an order of the d orbitals can distort a crystal far more than it really does."], "caution": "Some of these results are doubtful; see the notes after them.", "structure": {"cell": {"a": 5.865, "b": 6.042, "c": 6.874, "alpha": 89.02, "beta": 78.12, "gamma": 80.23}, "sites": [["Ni", "2i", 0.0829, 0.1134, 0.1602], ["Ni", "2i", 0.0983, 0.606, 0.1662], ["O", "2i", 0.4292, 0.7828, 0.5442], ["O", "2i", 0.4506, 0.2914, 0.6023], ["F", "2i", 0.0256, 0.1111, 0.6799], ["F", "2i", 0.0377, 0.6232, 0.669], ["F", "2i", 0.183, 0.3333, 0.9746], ["F", "2i", 0.1836, 0.8456, 0.9508], ["F", "2i", 0.3503, 0.0627, 0.2356], ["F", "2i", 0.3924, 0.5459, 0.2442]], "relaxed_in": "r²SCAN+U+rVV10 (U = 2.4 eV on Ni)", "before_relaxation": {"source": "a calculated one from the Alexandria database", "space_group": "C2/m", "cell": {"a": 10.97, "b": 3.069, "c": 7.174, "beta": 101.71}, "sites": [["Ni", "4i", 0.216, 0, 0.1706], ["O", "4i", 0.4845, 0, 0.4173], ["F", "4i", 0.0684, 0, 0.2814], ["F", "4i", 0.2045, 0, 0.6716], ["F", "4i", 0.3494, 0, 0.0099]]}}, "values": {"formation_energy_eV_per_atom": -1.4, "energy_above_hull_meV_per_atom": 76, "band_gap_eV": 1.13, "gap_is_direct": false, "least_direct_gap_eV": 1.15, "density_g_per_cm3": 3.72, "volume_Å3_per_atom": 11.75, "magnetic_order": "antiferromagnetic", "kind_of_order_is_decided_in_this_method": true, "net_moment_μB_per_formula_unit": 0.0, "dimensions_of_bonding": 1, "is_polar": false, "nearest_neighbours_Å": {"O–O": 1.15, "Ni–F": 1.73}, "neighbours": {"Ni1": "6 F at 1.73 to 2.11 Å [NiF₆ octahedron, uneven bonds, angles 81 to 102°]", "Ni2": "6 F at 1.89 to 2.10 Å [NiF₆ octahedron, uneven bonds, angles 75 to 105°]", "O1": "1 O at 1.15 Å", "O2": "1 O at 1.15 Å and 1 F at 1.92 Å (O–O–F 113°)", "F1 and F2": "2 Ni at 1.85 to 1.97 Å (101 to 106° apart)", "F3": "3 Ni (1 at 1.91 and 2 at 2.06 Å)", "F4": "3 Ni (1 at 1.85, 1 at 2.10 and 1 at 2.11 Å)", "F5": "1 Ni at 1.73 Å", "F6": "1 Ni at 1.89 Å and 1 O at 1.92 Å (Ni–F–O 134°)"}, "shortest_distances_of_other_pairs_Å": {"Ni–Ni": 2.99}, "lowest_mixture_of_other_formulas": [{"formula": "NiF3", "space_group": "R-3", "share_of_atoms": 0.8, "formation_energy_eV_per_atom": -1.844, "structure_is_from": "the Materials Project"}, {"formula": "O2", "share_of_atoms": 0.2}], "energy_above_that_mixture_meV_per_atom": 76}, "notes_on_the_results": {"notes": ["DFT reaches this structure both by itself and after a learned potential has taken the relaxation's first steps. No distortion of lower symmetry was looked for, except any that an order of spins or orbitals brings, so the crystal may be unstable against one.", "The crystal's relaxation began in space group C2/m with 10 atoms in the primitive cell, and didn't keep that symmetry.", "Through its 6 F, each Ni shares edges with 4 Ni. That count leaves out O.", "The strongest bonds, judged by their lengths, form chains and separate O₂ groups, and the shortest contact between those is O–F at 1.92 Å.", "Against the structure on which the magnetic orders were first compared, the lowest one's relaxation strains the crystal by up to 5.0% and shifts atoms by up to 0.28 Å.", "Occupations of the d shells' natural orbitals, out of 1 for each spin, with U = 2.4 eV on Ni: Ni1, majority 1.00 × 3, 0.99, 0.51 and minority 1.00 × 3, 0.30, 0.18; Ni2, majority 1.00 × 3, 0.99, 0.95 and minority 1.00, 0.99 × 2, 0.12, 0.11.", "The electrons with a U may settle in several states, and this is the lowest that a search found in this cell. The orbitals with a U have less symmetry than the starting structure, and the atoms were free to follow."]}, "run_times": {"relaxation_and_ground_state": ["The learned potential PET-OMat, first guess at the structure, which DFT may not use (10 atoms): 13 s on 4 vCPUs (AMD EPYC).", "r²SCAN+U+rVV10 single point, 15 runs (10 atoms): from 11 s (150 k-points, light settings) to 86 s (160 k-points, spin-polarised, light settings) on 4 vCPUs (Intel Xeon), summing to 7.2 min.", "r²SCAN+U+rVV10 single point, 63 runs (spin-polarised, light settings): from 6 s (40 atoms, 12 k-points) to 64 s (40 atoms, 48 k-points) on 16 vCPUs, summing to 20 min.", "r²SCAN+U+rVV10 search for the lowest filling of the orbitals, 4 runs (10 atoms, spin-polarised, light settings): from 2.0 min (20 k-points) to 5.5 min (25 k-points) on 4 vCPUs (Intel Xeon), summing to 13 min.", "r²SCAN+U+rVV10 search for the lowest filling of the orbitals (40 atoms, 9 k-points, spin-polarised, light settings): 29 s on 16 vCPUs (Intel Xeon).", "r²SCAN+U+rVV10 relaxation, 33 runs (spin-polarised): from 21 s (20 atoms, 80 k-points, 2 steps) to 12 min (40 atoms, 96 k-points, 22 steps) on 16 vCPUs, summing to 72 min.", "r²SCAN+U+rVV10 single point with band energies, 2 runs (40 atoms, 240 k-points, spin-polarised): 3.7 min (bands at 113 k-points) and 4.0 min (bands at 52 k-points) on 16 vCPUs (Intel Xeon).", "Together these used 28 vCPU-hours."]}}